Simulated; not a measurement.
{"material": "amorphous SiO₂/largely crystalline HfO₂ with an oxide layer of 75% Ge and 25% Ti", "family": "dipole layers between amorphous silica and largely crystalline hafnia", "design": {"dopant": "Ge", "codopant": "Ti", "share": 25}, "added_cations_1e14_per_cm2": {"Ge": 5.44, "Ti": 1.81}, "method": "Learned potentials made this structure. NEP89 quenched the two films, and PET-MAD relaxed them, and then, with every mass set to 25 u, melted the middle of the stack at 5000 K, held it at 3200 K for 4.5 ps, cooled it to 1400 K in 9 ps and then to 100 K, and relaxed it. r²SCAN at 500 eV (PAW, Γ point, dipole correction) then relaxed it for up to 12 steps, towards 0.12 eV/Å. Atoms tagged 0 stayed where the potentials put them, and those tagged 2 moved as one body. The undoped stacks' and crystalline oxides' values were calculated beforehand in the DFT code, with the same PAW files. A threshold shift is the vacuum step of a blank, which is the same stack with a layer of HfO₂, less this stack's.", "check_against_measurements": "This method missed its check: for six elements, differences between mean shifts were 0.32 V off, where 0.25 was allowed and predicting no change gives 0.44. That supports a large change's direction, and not its size. The other quantities are unchecked. No measured shift was compared for Ge. Measured with Ti alone, in other stacks: about +0.25 V for 1 nm of its oxide (Maeng et al., Applied Physics Letters 96, 082905, 2010).", "limits": "There is no silicon channel, gate metal or fixed charge, and the layer was put at the interface by hand. The potentials have no explicit long-range electrostatics. PET-MAD's energies favour large dipoles more than r²SCAN's do, so it probably exaggerates differences between layers. The slab's free faces can set its gap. The melt's height is fixed by an assumed volume for each oxide, which the added thickness mostly repeats.", "note": "This is one small glass. Its step scatters from glass to glass by 0.6 to 1.2 V, depending on the layer, so only the mean of many is a prediction. A state's shares are as the DFT code divides it among the atoms, and another division would give other shares.", "zero_of_the_shifts": "The blank only adds HfO₂ to HfO₂, which should shift nothing, yet its vacuum step lies 0.26 ± 0.05 V from that of the stack with no layer, for an unknown cause. So the zero of these shifts is unsure by about that much, and those from the blank were mostly more negative than the measured ones. This layer's mean shift is negative from the blank and positive from the stack with no layer, so the calculation doesn't show which way it moves a threshold.", "threshold_shift_of_all_cells_V": {"mean": -0.03, "standard_error": 0.064, "cells": 124, "mean_from_the_stack_with_no_layer": 0.237}, "r2SCAN": {"vacuum_step_hafnia_less_silica_eV": -1.433, "slab_gap_eV": 2.81, "highest_filled_state_shares": {"Si": 0.0, "O": 0.95, "Hf": 0.03, "Ge": 0.01, "Ti": 0.0}, "lowest_empty_state_shares": {"Si": 0.01, "O": 0.2, "Hf": 0.01, "Ge": 0.01, "Ti": 0.77}, "threshold_shift_V": 0.166, "largest_force_left_eV_per_angstrom": 0.08, "dopants": {"Ge": {"effective_coordination_number": 4.06, "oxygen_bond_angstrom": 1.767, "share_of_its_oxygens_on_Si": 0.3, "share_of_its_oxygens_on_Hf": 0.61}, "Ti": {"effective_coordination_number": 4.26, "oxygen_bond_angstrom": 1.861, "share_of_its_oxygens_on_Si": 0.5, "share_of_its_oxygens_on_Hf": 0.25}}, "Si_O_Si_bridges": 41, "oxygens_on_one_Si": 14, "O_O_bonds": 0}, "structure_from_the_learned_potentials": {"cell_angstrom": [10.5, 10.5, 29.0], "elements": "Si O Si O O O O O O Si O O Si O O O Si O O O Si O O O Si O O O O O Si O Si Si Si Si Si Si O O O O O Si Si O O O Si O O Si O Si Si O O Si O Si O O O O Si O O O O O Si O O O O Hf O O O O Hf O O Hf O Hf Hf O O O O O Hf O Hf O Hf O Hf Hf Hf O Hf O Hf O Hf O Hf O O Hf O O Hf O Hf O O O O O O Hf Hf Hf Hf O O O O Hf O O O O O O O O O Hf O O O Ge Ge O O O Ge O O Ti O O O Ge O O O O Ti O Ge O Ge O", "tags": "110101100111101110000000111110101111000111001001001010011001101110010001122221121222121211112112111212122211222112112211121112211222222211112212111111111111111111111111", "positions_angstrom": [[7.962, 6.229, 14.167], [4.4, 3.346, 15.938], [9.562, 9.841, 6.547], [0.427, 9.082, 11.872], [8.583, 8.67, 5.939], [9.957, 3.852, 11.539], [1.715, 3.154, 12.323], [3.155, 3.699, 8.102], [9.185, 4.072, 5.842], [4.08, 6.695, 10.774], [3.368, 10.206, 10.188], [1.649, 8.112, 9.838], [7.981, 7.687, 9.647], [2.905, 9.26, 7.835], [4.242, 7.868, 9.664], [7.729, 6.09, 9.845], [3.0, 8.871, 9.377], [1.441, 1.63, 7.538], [7.373, 2.01, 6.022], [2.531, 6.176, 7.552], [7.741, 3.559, 6.473], [5.068, 5.57, 7.832], [2.299, 7.861, 5.612], [6.284, 1.317, 8.293], [3.75, 0.295, 11.623], [1.189, 2.8, 9.794], [9.568, 8.015, 9.737], [3.364, 5.474, 9.969], [6.166, 0.678, 14.842], [8.574, 0.166, 7.564], [7.789, 8.666, 12.43], [7.752, 3.458, 8.129], [5.614, 10.051, 13.76], [6.738, 2.655, 9.198], [6.616, 5.177, 10.573], [6.925, 2.871, 12.194], [7.122, 0.737, 7.037], [2.515, 6.272, 5.935], [0.587, 4.054, 7.558], [5.24, 0.048, 12.27], [3.78, 1.9, 11.388], [5.893, 3.991, 9.687], [2.121, 0.061, 5.634], [1.067, 1.28, 5.969], [10.314, 10.403, 12.576], [4.037, 5.784, 5.458], [10.129, 0.573, 5.635], [0.264, 6.488, 11.515], [3.575, 5.255, 8.387], [0.416, 9.106, 7.059], [9.011, 5.041, 13.851], [7.108, 8.424, 6.638], [8.3, 7.186, 12.862], [5.492, 5.781, 6.272], [1.964, 9.177, 6.509], [0.025, 1.218, 11.646], [6.624, 8.845, 13.516], [1.657, 3.068, 8.274], [7.347, 8.009, 8.198], [0.577, 2.706, 11.277], [7.338, 8.563, 10.871], [6.373, 9.893, 6.479], [4.443, 9.473, 14.661], [7.993, 2.182, 13.21], [0.339, 7.911, 10.752], [0.985, 2.749, 5.26], [1.237, 5.369, 5.387], [7.051, 2.077, 10.729], [6.233, 7.219, 6.006], [6.572, 4.59, 5.946], [0.334, 4.105, 5.957], [5.565, 3.009, 13.177], [4.23, 8.365, 16.924], [2.439, 8.23, 21.92], [0.676, 3.297, 23.735], [4.188, 7.116, 22.206], [5.933, 5.71, 21.721], [1.962, 9.558, 19.065], [3.96, 1.498, 20.031], [7.692, 0.49, 23.671], [5.328, 10.036, 17.024], [4.184, 3.301, 23.733], [0.682, 0.488, 23.677], [4.181, 1.865, 22.208], [4.118, 5.534, 18.038], [0.688, 7.114, 22.213], [0.63, 8.426, 18.151], [7.679, 3.299, 23.731], [8.733, 0.557, 15.42], [7.702, 6.48, 20.085], [5.022, 9.759, 18.925], [7.507, 2.985, 16.029], [9.43, 4.449, 23.308], [0.566, 1.765, 19.93], [5.782, 5.833, 19.486], [2.426, 0.453, 21.723], [9.439, 0.557, 19.654], [4.023, 4.353, 20.069], [7.578, 2.621, 18.045], [2.43, 4.448, 23.308], [4.464, 2.905, 18.743], [5.931, 2.981, 21.913], [3.523, 9.976, 20.052], [4.18, 5.74, 23.674], [0.678, 1.863, 22.206], [4.194, 8.548, 23.735], [9.524, 5.773, 19.509], [0.636, 9.743, 16.552], [5.933, 4.45, 23.302], [7.687, 8.549, 23.732], [5.938, 8.233, 21.911], [2.585, 5.761, 19.564], [2.006, 8.084, 14.719], [9.431, 5.709, 21.727], [0.515, 2.899, 18.288], [9.17, 4.012, 18.487], [9.441, 9.701, 23.304], [9.441, 8.231, 21.919], [0.691, 7.009, 19.995], [7.806, 1.65, 19.923], [6.51, 6.523, 17.737], [0.692, 8.546, 23.74], [3.358, 0.517, 16.463], [2.502, 9.956, 14.681], [2.599, 6.49, 13.757], [7.683, 1.865, 22.202], [5.94, 9.698, 23.303], [8.271, 7.098, 15.477], [0.954, 4.567, 19.303], [5.935, 0.456, 21.721], [7.679, 5.742, 23.68], [7.687, 7.116, 22.207], [4.184, 0.49, 23.676], [2.429, 2.977, 21.923], [9.436, 0.456, 21.716], [2.424, 5.705, 21.725], [3.746, 4.673, 13.322], [2.624, 2.915, 17.769], [3.856, 6.018, 15.337], [6.487, 5.546, 14.363], [0.682, 5.738, 23.685], [2.439, 9.699, 23.308], [1.074, 5.327, 13.76], [9.43, 2.983, 21.914], [0.473, 0.19, 14.095], [7.588, 1.739, 14.847], [10.261, 5.2, 12.627], [7.303, 4.4, 11.809], [9.375, 7.026, 17.876], [8.753, 9.954, 12.687], [7.774, 7.516, 17.101], [2.91, 1.865, 14.341], [6.3, 3.934, 18.883], [3.384, 2.867, 12.848], [7.138, 9.145, 17.034], [9.471, 1.499, 17.807], [3.278, 7.194, 12.059], [3.643, 6.791, 16.908], [2.02, 6.858, 17.706], [4.142, 7.126, 20.109], [9.598, 9.262, 19.07], [5.806, 1.571, 17.766], [5.057, 4.466, 14.598], [5.532, 6.172, 11.215], [2.958, 2.204, 16.101], [2.711, 10.274, 12.729], [10.386, 0.656, 15.855], [0.923, 2.086, 16.232]]}, "structure_after_r2SCAN": {"cell_angstrom": [10.5, 10.5, 29.0], "elements": "Si O Si O O O O O O Si O O Si O O O Si O O O Si O O O Si O O O O O Si O Si Si Si Si Si Si O O O O O Si Si O O O Si O O Si O Si Si O O Si O Si O O O O Si O O O O O Si O O O O Hf O O O O Hf O O Hf O Hf Hf O O O O O Hf O Hf O Hf O Hf Hf Hf O Hf O Hf O Hf O Hf O O Hf O O Hf O Hf O O O O O O Hf Hf Hf Hf O O O O Hf O O O O O O O O O Hf O O O Ge Ge O O O Ge O O Ti O O O Ge O O O O Ti O Ge O Ge O", "tags": "110101100111101110000000111110101111000111001001001010011001101110010001122221121222121211112112111212122211222112112211121112211222222211112212111111111111111111111111", "positions_angstrom": [[8.126, 6.255, 14.077], [4.584, 3.388, 15.881], [9.562, 9.841, 6.547], [0.522, 9.027, 11.828], [8.583, 8.67, 5.939], [10.049, 3.813, 11.554], [1.802, 3.091, 12.311], [3.155, 3.699, 8.102], [9.185, 4.072, 5.842], [4.168, 6.703, 10.731], [3.443, 10.188, 10.154], [1.732, 8.062, 9.807], [8.041, 7.661, 9.607], [2.905, 9.26, 7.835], [4.322, 7.856, 9.602], [7.776, 6.065, 9.763], [3.064, 8.852, 9.358], [1.441, 1.63, 7.538], [7.373, 2.01, 6.022], [2.531, 6.176, 7.552], [7.741, 3.559, 6.473], [5.068, 5.57, 7.832], [2.299, 7.861, 5.612], [6.284, 1.317, 8.293], [3.868, 0.292, 11.568], [1.244, 2.804, 9.792], [9.636, 7.954, 9.712], [3.403, 5.482, 9.973], [6.329, 0.67, 14.74], [8.574, 0.166, 7.564], [7.896, 8.654, 12.355], [7.752, 3.458, 8.129], [5.749, 10.04, 13.673], [6.754, 2.645, 9.184], [6.68, 5.164, 10.52], [7.06, 2.885, 12.131], [7.122, 0.737, 7.037], [2.515, 6.272, 5.935], [0.587, 4.054, 7.558], [5.364, 0.017, 12.183], [3.941, 1.899, 11.309], [5.902, 3.969, 9.689], [2.121, 0.061, 5.634], [1.067, 1.28, 5.969], [10.421, 10.368, 12.501], [4.037, 5.784, 5.458], [10.129, 0.573, 5.635], [0.401, 6.425, 11.462], [3.575, 5.255, 8.387], [0.416, 9.106, 7.059], [9.165, 5.053, 13.821], [7.108, 8.424, 6.638], [8.433, 7.171, 12.742], [5.492, 5.781, 6.272], [1.964, 9.177, 6.509], [0.111, 1.166, 11.551], [6.74, 8.814, 13.454], [1.657, 3.068, 8.274], [7.347, 8.009, 8.198], [0.652, 2.666, 11.269], [7.402, 8.557, 10.813], [6.373, 9.893, 6.479], [4.563, 9.502, 14.568], [8.15, 2.185, 13.109], [0.422, 7.853, 10.709], [0.985, 2.749, 5.26], [1.237, 5.369, 5.387], [7.146, 2.074, 10.684], [6.233, 7.219, 6.006], [6.572, 4.59, 5.946], [0.334, 4.105, 5.957], [5.72, 3.022, 13.127], [4.448, 8.436, 16.83], [2.655, 8.316, 21.736], [0.892, 3.383, 23.551], [4.404, 7.202, 22.022], [6.149, 5.796, 21.536], [2.25, 9.595, 18.876], [4.181, 1.58, 19.842], [7.908, 0.576, 23.487], [5.543, 10.114, 16.92], [4.4, 3.387, 23.549], [0.898, 0.574, 23.493], [4.397, 1.952, 22.024], [4.343, 5.598, 17.883], [0.904, 7.2, 22.029], [0.872, 8.488, 17.996], [7.895, 3.385, 23.546], [8.895, 0.592, 15.316], [7.919, 6.574, 19.909], [5.297, 9.832, 18.821], [7.66, 3.035, 15.88], [9.646, 4.535, 23.124], [0.754, 1.849, 19.757], [5.999, 5.916, 19.317], [2.642, 0.539, 21.539], [9.638, 0.643, 19.479], [4.228, 4.414, 19.904], [7.771, 2.718, 17.904], [2.646, 4.534, 23.124], [4.663, 2.994, 18.548], [6.147, 3.067, 21.729], [3.769, 10.051, 19.902], [4.396, 5.826, 23.49], [0.894, 1.949, 22.022], [4.41, 8.635, 23.55], [9.744, 5.859, 19.337], [0.872, 9.834, 16.409], [6.149, 4.536, 23.118], [7.903, 8.635, 23.548], [6.154, 8.319, 21.727], [2.8, 5.814, 19.397], [2.183, 8.088, 14.674], [9.647, 5.795, 21.543], [0.698, 2.999, 18.13], [9.362, 4.108, 18.312], [9.657, 9.788, 23.12], [9.657, 8.317, 21.735], [0.908, 7.102, 19.817], [8.015, 1.752, 19.761], [6.728, 6.603, 17.572], [0.908, 8.632, 23.556], [3.557, 0.578, 16.395], [2.634, 9.976, 14.64], [2.751, 6.49, 13.702], [7.899, 1.951, 22.018], [6.156, 9.784, 23.119], [8.465, 7.19, 15.332], [1.141, 4.653, 19.162], [6.151, 0.542, 21.536], [7.895, 5.828, 23.496], [7.903, 7.202, 22.023], [4.4, 0.576, 23.492], [2.645, 3.063, 21.739], [9.652, 0.542, 21.532], [2.64, 5.791, 21.54], [3.888, 4.67, 13.25], [2.782, 3.009, 17.64], [4.079, 6.073, 15.212], [6.653, 5.58, 14.283], [0.898, 5.824, 23.501], [2.655, 9.785, 23.124], [1.229, 5.315, 13.737], [9.646, 3.07, 21.73], [0.603, 0.203, 13.992], [7.734, 1.754, 14.739], [10.42, 5.166, 12.606], [7.422, 4.411, 11.736], [9.597, 7.111, 17.71], [8.855, 9.94, 12.609], [7.992, 7.606, 16.959], [3.122, 1.886, 14.252], [6.497, 4.024, 18.707], [3.51, 2.88, 12.749], [7.362, 9.231, 16.912], [9.673, 1.579, 17.632], [3.393, 7.236, 12.018], [3.86, 6.866, 16.768], [2.231, 6.9, 17.542], [4.347, 7.204, 19.936], [9.867, 9.355, 18.904], [6.027, 1.635, 17.626], [5.243, 4.479, 14.509], [5.611, 6.166, 11.174], [3.127, 2.248, 15.998], [2.822, 10.309, 12.678], [10.546, 0.73, 15.74], [1.118, 2.148, 16.081]]}, "run_times": ["melt and quench of 2 cells with the learned potential PET-MAD, 64 runs (168 atoms): 2,478 to 6,967 s each on 4 vCPUs (AMD EPYC, Intel Xeon).", "r²SCAN relaxation, 127 runs (168 atoms): 91 to 1,007 s each on 16 vCPUs (AMD EPYC, Intel Xeon).", "HSE06 single point, 4 runs (168 atoms): 656 to 1,028 s each on 16 vCPUs (AMD EPYC, Intel Xeon)."]}